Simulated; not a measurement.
{"formula": "Sc4FeIr", "space_group": "C2/c", "property": "magnetic ground state among collinear orders", "method": {"name": "r²SCAN", "program": "dft", "known_error": "On metals of V to Ni other than oxides and halides in our tests, it told rightly whether a magnet has a net moment or is an antiferromagnet in 82 of 96, made strong magnets' net moments 14% too large on average, and gave moments to 13 of 22 that have no magnetic order. Its competing phases and elements may have used any of our builds. Put on one zero, their energies agreed within 0.13 meV per atom in nine of ten, but about one magnetic run in fifty ended in another state."}, "notes": ["The moments are spins alone, and a site's is that within a sphere whose radius is about 0.4 of its atom's shortest bond.", "A label such as Sc1 counts that element's sites, in the structure's order.", "The values with spin–orbit coupling rest on a further run, with no atom moved and the spins started along c. All the others leave it out.", "r²SCAN puts the magnetic metals Cr, Fe and Co too low in energy beside many of their compounds, so one that has been made can seem unstable, most of all where that element is among its competing phases.", "Plain r²SCAN's moments in the antiferromagnetic metals that we tested were about right where the measured ones are large, but 1 to 2 μB too high where those are about 2 μB or less. Plain r²SCAN also gives moments, small or large, to many metals that have no magnetic order."], "caution": "Some of these results are doubtful; see the notes after them.", "structure": {"cell": {"a": 8.25, "b": 12.212, "c": 5.511, "beta": 120.49}, "sites": [["Sc", "8f", 0.1294, 0.1784, 0.0971], ["Sc", "8f", 0.1952, 0.4375, 0.2809], ["Fe", "4e", 0, 0.0018, 0.25], ["Ir", "4e", 0, 0.6385, 0.25]], "relaxed_in": "r²SCAN", "starting_structure": "a calculated one from the Alexandria database"}, "values": {"magnetic_order": "antiferromagnetic", "kind_of_order_is_decided_in_this_method": true, "net_moment_μB_per_formula_unit": 0.0, "site_moments_μB": {"Sc1": [0.28, -0.28], "Sc2": [0.25, -0.25], "Fe": [2.04, -2.04]}, "with_spin_orbit": {"sizes_of_spin_moments_μB": {"Sc": 0.26, "Fe": 2.04}}, "without_it_on_the_same_k_points": {"sizes_of_spin_moments_μB": {"Sc": 0.27, "Fe": 2.04}}, "list_of_orders": [{"order": "the ground state's order (spins opposed in none of the Fe–Fe pairs at 2.77 Å and all at 7.04 Å)", "energy_meV_per_magnetic_atom": -8.5}, {"order": "parallel spins on Fe", "energy_meV_per_magnetic_atom": 0}, {"order": "spins opposed in none of the Fe–Fe pairs at 2.77 Å and half at 7.04 Å", "energy_meV_per_magnetic_atom": 11.3}, {"order": "spins opposed in half of the Fe–Fe pairs at 2.77 Å and none at 7.04 Å", "energy_meV_per_magnetic_atom": 107}, {"order": "spins opposed in all of the Fe–Fe pairs at 2.77 Å and all at 7.04 Å", "energy_meV_per_magnetic_atom": 153}]}, "ground_state": {"method": "r²SCAN", "program": "dft", "energy_above_hull_meV_per_atom": 137}, "notes_on_the_results": {"notes": ["By their coarse meshes of k-points, the list's energies can be several meV off.", "Spins are parallel out to 5.51 Å, and opposed in all of the Fe–Fe pairs at 7.06 Å and in all at 7.13 Å. The spins form alternating (010) layers, 6.1 Å apart.", "This is the lowest state found from 16 collinear starts. The list's distances and energies, per Fe, are from rougher runs with fewer k-points, on the structure relaxed from parallel spins. With the two compared states relaxed and with the full k-points, this state lies 9.2 meV per Fe below the state whose large Fe spins are parallel. The list leaves out further states, from +111 up."]}}